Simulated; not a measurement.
{"step": "Ti(CH3)Cl2* → TiCl2* + CH3*", "face": "TiN(100)", "about": "Part of a network of reactions for the thermal atomic layer deposition of TiN on itself. The slab was cut from the crystal at rev-vdW-DF2's lattice (a = 4.230 Å), and is 6.4 Å thick, with its lowest 50% of atoms held and N and Ti outermost. In rev-vdW-DF2 it had the lowest surface energy of 6 endings with the film's own formula, of 6 low-index faces that aren't polar, each in its smallest cell. In rev-vdW-DF2's tests of this slab with Cl, CO and an adatom, a finer k-mesh than the energies' moved an energy of adsorption by up to 0.03 eV (1.4%), a wider cell (where the site was the same) by 0.010 eV (0.5%), and more held layers by 0.12 eV (6.2%), where the percentages are of those energies' mean size. Its low work function can bring the program's warning of density in the vacuum, but 7.5 Å more vacuum moved the energies of NH₃, NH₂ and Br by under 0.001 eV (0.1% of their binding). Vibrations are taken on a rigid slab, so by the reduced mass the stretch of a bond to one of its N, other than H's, can be a quarter or more too low.", "method": "Plane-wave PAW DFT in our DFT code. rev-vdW-DF2 made the structures and vibrations, from starts that learned potentials proposed, and r²SCAN+rVV10, optB88-vdW and RPBE are single points on those structures. optB88-vdW is close kin to rev-vdW-DF2, so their agreement shows little, and RPBE has no dispersion, so it binds large fragments too weakly. A star marks what is adsorbed. Each fragment is alone in its cell on a clean face, where a film that grows is crowded and rough. Energies are electronic, with no zero-point energy unless they say so. The slab is Ti48N48, with its lowest 48 atoms held, in a cell of 1.07 nm² by 22.5 Å, with a dipole correction. Its k-mesh is 2×2 shifted for structures and 3×3 for energies, which are extrapolated from a Gaussian smearing of 0.2 eV. Each energy had a search for lower electronic states. rev-vdW-DF2's also tested for a magnet, and the other methods have spin only where it found one. Wavenumbers are with the slab held still, so by the reduced mass the stretch of a bond to one of its atoms is too low, by up to about half where that atom is much the lighter. Reactants and products are each at their lowest found, and apart, from runs that aren't among those timed here. Atoms count as bonded within 1.22 times the sum of their covalent radii plus 0.1 Å, and hollows of different stacking aren't told apart.", "search": "The learned potential PET-MAD began 18 scans and 40 guesses with the bonds half made, and refined the lowest, which it also tried at 24 other places. Another learned potential climbed from 32 copies of the lowest tops. DFT tried 1 of the lowest paths, and a lower one may exist. Moves between sites and conformers are taken to be faster than the step. One calculator jumped between all these structures, which is the likely cause of any warning on its trajectory's energy.", "known_errors": ["Against 15 barriers of small molecules on Ru, Rh, Ir and NiAl, derived from measurements (three are those of functionals that match molecular beams, one of them RPBE), the mean absolute error was 0.41 eV (46% of the mean size) in rev-vdW-DF2, 0.50 (55%) in r²SCAN+rVV10, 0.35 (39%) in optB88-vdW and 0.16 (18%) in RPBE. On average rev-vdW-DF2 put the 7 from the gas 0.56 eV (77%) too low, the 5 splittings on the surface 0.29 eV (31%) too low and the 3 recombinations 0.28 eV (22%) too high. In rev-vdW-DF2, 29 differences between them of over 0.2 eV (0.87 on average) were 58% off, and 86% had the right sign. So rev-vdW-DF2 missed our pass mark (0.2 eV and 25%, with differences under 50% off and 85% right in sign). RPBE met it. Trends between faces are barely tested. No measured case had a halogen, a precursor or a large ligand, or was on Mo or a silicide.", "In all 26 whole reactions that were checked against tabulated enthalpies (of metal halides, carbonyls and RuO₄), all four methods put the way from the gaseous precursor to the film too far uphill, by a mean 1.6 to 1.9 eV a molecule (47% to 57% of the mean size). Their spread doesn't show this error, and how it's shared among the steps is unknown.", "A random 162 steps were searched again on PET-MAD alone, about three times as hard and from another seed. In rev-vdW-DF2 its top was over 0.1 eV lower (about 14% of a typical barrier) in 24, and that much higher in 11. Only 10 of the lower ones were converged saddles that lead to the products, and those were at most 0.5 eV lower.", "As a test of the program alone, VASP made r²SCAN+rVV10 single points on the same structures for 1099 steps of smaller fragments without spin. Its barriers differed from our DFT code's by a mean 0.004 eV (0.6% of their mean size), and by at most 0.03."], "outcome": "The top is a saddle that was converged on DFT's forces, with a negative curvature along its mode. DFT relaxations from its two sides gave the structures before and after it. Those could stop at 0.05 eV/Å, so either may be a shelf and no true minimum.", "top_above_the_reactants_eV": {"rev-vdW-DF2": 1.23, "r²SCAN+rVV10": 1.2, "optB88-vdW": 1.18, "RPBE": 1.27, "range": "0.09 eV, 7% of their mean size (0.05 eV without RPBE)"}, "reaction_energy_eV": {"rev-vdW-DF2": 0.67, "r²SCAN+rVV10": 0.56, "optB88-vdW": 0.59, "RPBE": 0.51, "range": "0.16 eV, 27% of their mean size (0.11 eV without RPBE)", "signs": "agree"}, "rates": {"about": "By transition-state theory, at kT/h over the highest in free energy of the top and the two sides, with no tunnelling, diffusion or count of equivalent paths. Where two fragments meet, a constant is per site, and is to be multiplied by both coverages. The adsorbate's atoms vibrate harmonically on a rigid slab, with imaginary modes and those under 50 cm⁻¹ raised to that, which understates the entropy of what is loosely bound.", "°C": [200, 300, 400], "forward": {"rev-vdW-DF2_zero_point_change_to_the_top_eV": -0.02, "rev-vdW-DF2_prefactor_over_the_top_at_300_°C_per_s": "2.4e+12", "log10_rate_constant_per_s": {"rev-vdW-DF2": [-0.5, 1.8, 3.4], "r²SCAN+rVV10": [-0.2, 2.0, 3.6], "optB88-vdW": [0.1, 2.2, 3.8], "RPBE": [-0.9, 1.4, 3.1], "range": [1.0, 0.8, 0.7], "range_without_RPBE": [0.6, 0.4, 0.4]}}, "backward": {"rev-vdW-DF2_zero_point_change_to_the_top_eV": -0.01, "rev-vdW-DF2_prefactor_over_the_top_at_300_°C_per_s": "7.4e+11", "log10_rate_constant_per_s": {"rev-vdW-DF2": [6.1, 7.1, 7.8], "r²SCAN+rVV10": [5.1, 6.3, 7.1], "optB88-vdW": [5.7, 6.8, 7.5], "RPBE": [3.9, 5.3, 6.3], "range": [2.2, 1.8, 1.5], "range_without_RPBE": [1.0, 0.8, 0.7]}}}, "in_rev-vdW-DF2": {"apart": {"Ti(CH3)Cl2*": "Ti to 1 N and 4 Ti; C to 1 Ti; Cl to 1 Ti (×2)", "TiCl2*": "Ti to 1 N and 4 Ti; Cl to 1 Ti (×2)", "CH3*": "C to 1 Ti"}, "along_the_path": {"before": {"eV_against_the_top_on_the_structures_mesh": -1.26, "parting_Ti1–C2_Å": 2.12, "bonded": "Ti to 1 N and 4 Ti; C to 1 Ti; Cl to 1 Ti (×2)"}, "top": {"eV_against_the_top_on_the_structures_mesh": 0.0, "parting_Ti1–C2_Å": 3.65, "bonded": "Ti to 1 N and 4 Ti; C to 2 Ti; Cl to 1 Ti (×2)"}, "after": {"eV_against_the_top_on_the_structures_mesh": -0.49, "parting_Ti1–C2_Å": 4.72, "bonded": "Ti to 1 N and 4 Ti; C to 1 Ti; Cl to 1 Ti (×2)"}}, "at_the_top": {"bonds_to_the_slab_Å": {"Ti1–N(s)": [1.89], "Ti1–Ti(s)": [2.89, 2.95, 2.97, 3.01], "C2–Ti(s)": [2.41, 2.5], "Cl6–Ti(s)": [2.64], "Cl7–Ti(s)": [2.64]}, "own_bonds_Å": {"C2–H3": 1.1, "C2–H4": 1.12, "C2–H5": 1.1, "Ti1–Cl6": 2.31, "Ti1–Cl7": 2.3}, "bader_charge_e": -0.61, "bader_charges_e": {"Ti1": 1.25, "C2": -0.43, "H3": -0.02, "H4": -0.05, "H5": -0.0, "Cl6": -0.68, "Cl7": -0.69}, "work_function_eV": {"clean": 3.17, "with_it": 3.92}, "d_band_centre_of_the_bonded_atoms_when_clean_eV": 0.79, "largest_move_of_a_slab_atom_Å": 0.27, "wavenumbers_cm-1": "193i 75 89 96 120 142 150 170 219 260 320 367 410 417 610 1093 1353 1390 2800 2938 3037", "structure_Å": "Ti1 0.00 0.00 1.92; C2 -3.63 0.39 2.05; H3 -3.41 -0.61 2.47; H4 -4.73 0.49 2.19; H5 -3.12 1.17 2.64; Cl6 -0.41 2.17 2.57; Cl7 0.34 -2.18 2.58; Ti(s) -2.34 -0.41 0.05; Ti(s) -0.52 2.12 -0.07; Ti(s) 2.06 0.39 -0.08; Ti(s) 0.30 -2.20 -0.05; N(s) -0.12 -0.04 0.03; Ti(s) -4.62 1.16 -0.01"}}, "run_times": ["a search for a fragment's poses with the learned potential PET-MAD (103 atoms): 316 s on 16 vCPUs (AMD EPYC).", "a search for a step's saddles with the learned potential PET-MAD (103 atoms): 1,425 s on 16 vCPUs (AMD EPYC).", "rev-vdW-DF2 search for a saddle and its ends in our DFT code, with the learned potential PET-MAD choosing the steps (103 atoms): 1,707 s on 16 vCPUs (Intel Xeon).", "rev-vdW-DF2 relaxation of a slab in our DFT code (96 atoms): 72 s on 16 vCPUs (Intel Xeon).", "rev-vdW-DF2 single point on a slab in our DFT code, with a search for lower electronic states, 3 runs (96 to 103 atoms): 50 to 436 s each on 16 vCPUs (AMD EPYC, Intel Xeon).", "r²SCAN+rVV10 single point on a slab in our DFT code, with a search for lower electronic states, 2 runs (96 to 103 atoms): 131 to 183 s each on 16 vCPUs (AMD EPYC).", "optB88-vdW single point on a slab in our DFT code, with a search for lower electronic states, 2 runs (96 to 103 atoms): 84 to 105 s each on 16 vCPUs (AMD EPYC, Intel Xeon).", "RPBE single point on a slab in our DFT code, with a search for lower electronic states, 2 runs (96 to 103 atoms): 47 to 65 s each on 16 vCPUs (Intel Xeon).", "searches for saddles and their ends with a learned potential, and not DFT (103 atoms): 25 s on one shared H100.", "rev-vdW-DF2 force constants of an adsorbate by finite differences in our DFT code, 2 runs (103 atoms): 307 to 530 s each on 16 vCPUs (AMD EPYC, Intel Xeon)."]}